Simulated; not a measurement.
{"formula": "Rb2VSe2S", "space_group": "C2/m", "property": "electric field gradients and quadrupole couplings", "method": {"name": "r²SCAN+rVV10", "program": "dft", "known_error": "In our tests on 74 crystals, 83 quadrupole couplings of various elements lay typically 10% from the measured ones, and within 25% four times in five, though small ones can be far off."}, "notes": ["The gradients are for atoms at rest. Vzz is the tensor's principal value of largest size. A coupling is the size of eQVzz/h, for the isotope's tabulated quadrupole moment Q (Stone, IAEA, INDC(NDS)-0833, 2021). A site's number counts its element's sites in the structure's order."], "caution": "The crystal's structure or ground state is in some doubt; see the notes after the results.", "structure": {"cell": {"a": 13.626, "b": 7.042, "c": 9.842, "beta": 126.2}, "sites": [["Rb", "4i", 0.0835, 0, 0.3522], ["Rb", "4i", 0.2878, 0, 0.1796], ["V", "4i", 0.3971, 0, 0.839], ["Se", "4i", 0.2057, 0, 0.7724], ["Se", "4i", 0.3974, 0, 0.6082], ["S", "4g", 0, 0.2498, 0]], "relaxed_in": "r²SCAN+rVV10", "starting_structure": "a calculated one from the Open Quantum Materials Database"}, "values": {"sites": {"Rb1": {"Vzz_1e21_V_per_m2": 2.63, "asymmetry": 0.27, "isotope": "87Rb", "quadrupole_coupling_size_MHz": 8.48, "highest_NQR_line_MHz": 4.29}, "Rb2": {"Vzz_1e21_V_per_m2": 1.99, "asymmetry": 0.04, "isotope": "87Rb", "quadrupole_coupling_size_MHz": 6.42, "highest_NQR_line_MHz": 3.21}, "V": {"Vzz_1e21_V_per_m2": 6.64, "asymmetry": 0.43, "Vzz_axis": "at 90° to its shortest bond (to S)", "isotope": "51V", "quadrupole_coupling_size_MHz": 8.35, "highest_NQR_line_MHz": 1.75}, "Se1": {"Vzz_1e21_V_per_m2": -3.39, "asymmetry": 0.56}, "Se2": {"Vzz_1e21_V_per_m2": -3.17, "asymmetry": 0.67}, "S": {"Vzz_1e21_V_per_m2": -1.9, "asymmetry": 0.37, "isotope": "33S", "quadrupole_coupling_size_MHz": 3.19, "highest_NQR_line_MHz": 1.63}}}, "ground_state": {"method": "r²SCAN+rVV10", "program": "dft", "energy_above_hull_meV_per_atom": 5, "magnetic_order": "none"}, "notes_on_the_results": {"notes": ["By Löwdin's projections, V's d orbitals hold 3.79 electrons, and dxy + dx²−y² − (dxz + dyz)/2 − dz² is +0.46, with z along the axis of Vzz. These counts move charge from anions to cations, so they compare only between sites with like neighbours, and to about 0.03 electron. A positive imbalance makes Vzz more positive, but uneven p orbitals, which aren't counted, often outweigh it.", "The remaining notes are on the crystal's structure and ground state.", "The crystal's relaxation began in space group P-1 with 12 atoms in the primitive cell, and ended within 0.03 Å of the higher symmetry of space group C2/m.", "At its size, the gap in r²SCAN+rVV10 is typically 20 to 40% too narrow, by our tests, and can be under half the real one."]}, "run_times": {"this_property": ["r²SCAN+rVV10 single point with electric field gradients (12 atoms, 120 k-points): 18 s on 16 vCPUs (Intel Xeon).", "r²SCAN+rVV10 single point (12 atoms, 120 k-points): 22 s on 16 vCPUs (Intel Xeon).", "Together these used 11 vCPU-minutes."]}}